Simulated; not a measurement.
{"formula": "BiGeSbO6", "space_group": "P-31c", "property": "electric field gradients and quadrupole couplings", "method": {"name": "r²SCAN", "program": "dft", "known_error": "In our tests on 74 crystals, 83 quadrupole couplings of various elements lay typically 10% from the measured ones, and within 25% four times in five, though small ones can be far off."}, "notes": ["The gradients are for atoms at rest. Vzz is the tensor's principal value of largest size. A coupling is the size of eQVzz/h, for the isotope's tabulated quadrupole moment Q (Stone, IAEA, INDC(NDS)-0833, 2021, and for Bi arXiv:2503.19488). The gradients are calculated with harder PAW data than usual, which can change the gradients at elements other than Bi by about a tenth.", "Spin–orbit coupling is left out, which can move the gradients at and beside Bi and Sb. In our tests it moved some heavy elements' by next to nothing, and Bi's in Bi₂Se₃ by over half.", "The remaining notes are on the crystal's structure and ground state.", "With spin–orbit coupling a gap in r²SCAN is usually too narrow, so it needn't be nearer the real one than the gap without."], "values": {"sites": {"Bi": {"Vzz_1e21_V_per_m2": -10.3, "asymmetry": 0.0, "Vzz_axis": "along c", "isotope": "209Bi", "quadrupole_coupling_size_MHz": 105, "highest_NQR_line_MHz": 17.5}, "Ge": {"Vzz_1e21_V_per_m2": 1.48, "asymmetry": 0.0, "isotope": "73Ge", "quadrupole_coupling_size_MHz": 7.01, "highest_NQR_line_MHz": 1.17}, "Sb": {"Vzz_1e21_V_per_m2": 5.51, "asymmetry": 0.0, "isotope": "121Sb", "quadrupole_coupling_size_MHz": 72.3, "highest_NQR_line_MHz": 21.7}, "O": {"Vzz_1e21_V_per_m2": -9.57, "asymmetry": 0.35, "isotope": "17O", "quadrupole_coupling_size_MHz": 5.92, "highest_NQR_line_MHz": 1.74}}}, "structure": {"cell": {"a": 5.139, "c": 10.026}, "sites": [["Bi", "2b", 0, 0, 0], ["Ge", "2c", "1/3", "2/3", 0.25], ["Sb", "2d", "2/3", "1/3", 0.25], ["O", "12i", 0.0121, 0.378, 0.1433]], "relaxed_in": "r²SCAN", "starting_structure": "a calculated one from the Alexandria database"}, "ground_state": {"method": "r²SCAN", "program": "dft", "energy_above_hull_meV_per_atom": 3, "magnetic_order": "none"}, "notes_on_the_results": {"notes": ["By Löwdin's projections, Bi's p orbital along the axis of Vzz holds 0.50 electrons, and the two across it 0.46 each on average. These counts move charge from anions to cations, so they compare only between sites with like neighbours, and to about 0.03 electron. In our tests an imbalance of under 0.2 electron followed the gradient poorly.", "The remaining notes are on the crystal's structure and ground state.", "Without spin–orbit coupling, a wide gap in r²SCAN of an oxide of Bi is typically within about 10% of the measured edge of absorption."]}, "run_times": {"this_property": ["r²SCAN single point with electric field gradients (18 atoms, 256 k-points, 800 eV cutoff): 33 s on 4 vCPUs (AMD EPYC).", "r²SCAN single point (18 atoms, 256 k-points): 24 s on 4 vCPUs (AMD EPYC).", "Together these used 3.8 vCPU-minutes."]}}